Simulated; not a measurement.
{"formula": "Sr2Co3O8", "space_group": "P-1", "property": "magnetic ground state among collinear orders", "method": {"name": "r²SCAN+U (U = 2.3 eV on Co)", "program": "dft", "known_error": "On oxides and halides with a U in our tests, it told rightly whether a magnet has a net moment or is an antiferromagnet in 158 of 184, missed measured ordered moments by 0.3 μB on average, and gave an order to 10 of 11 that really have none. Its competing phases and elements may have used one too. Put on one zero, their energies agreed within 0.13 meV per atom in nine of ten, but about one magnetic run in fifty ended in another state."}, "notes": ["The moments are spins alone, and a site's is that within a sphere whose radius is about 0.4 of its atom's shortest bond.", "A label such as Co1 counts that element's sites, in the structure's order.", "In our tests on oxides, the gap in r²SCAN with a U missed measured ones by 0.5 eV on average, and was about as often too wide as too narrow.", "With a U, an order of the d orbitals can distort a crystal far more than it really does."], "caution": "Some of these results are doubtful; see the notes after them.", "structure": {"cell": {"a": 4.981, "b": 5.789, "c": 6.341, "alpha": 115.2, "beta": 106.97, "gamma": 90.52}, "sites": [["Sr", "2i", 0.1788, 0.7202, 0.4477], ["Co", "1a", 0, 0, 0], ["Co", "2i", 0.4961, 0.2542, 1], ["O", "2i", 0.1101, 0.6929, 0.8268], ["O", "2i", 0.1257, 0.1282, 0.8154], ["O", "2i", 0.3981, 0.0813, 0.1831], ["O", "2i", 0.4771, 0.5818, 0.1985]], "relaxed_in": "r²SCAN+U (U = 2.3 eV on Co)", "starting_structure": "a guess, made by putting other elements into another crystal's structure, and relaxing or resizing it with learned potentials"}, "values": {"magnetic_order": "ferrimagnetic", "kind_of_order_is_decided_in_this_method": false, "net_moment_μB_per_formula_unit": 1.0, "magnetisation_T": 0.075, "site_moments_μB": {"Co1": 0.92, "Co2": [0.85, -0.85], "O3": [-0.01, -0.09], "O4": [0.15, -0.15], "O1": 0.04, "O2": [0.07, -0.07]}, "list_of_orders": [{"order": "spins opposed in all of the Co2–Co2 pairs at 2.85 Å, none of the Co1–Co2 pairs at 2.87 Å and all at 5.60 Å", "energy_meV_per_magnetic_atom": -5.2}, {"order": "spins opposed in all of the Co2–Co2 pairs at 2.85 Å, all of the Co1–Co2 pairs at 2.87 Å and none at 5.60 Å", "energy_meV_per_magnetic_atom": -5.0}, {"order": "the ground state's order (spins opposed in all of the Co2–Co2 pairs at 2.85 Å, half of the Co1–Co2 pairs at 2.87 Å and half at 5.60 Å)", "energy_meV_per_magnetic_atom": -4.9}, {"order": "parallel spins", "energy_meV_per_magnetic_atom": 0}]}, "ground_state": {"method": "r²SCAN+U", "program": "dft", "energy_above_hull_meV_per_atom": 70}, "notes_on_the_results": {"notes": ["By their coarse meshes of k-points, the list's energies can be several meV off.", "The crystal's relaxation began in space group C2/m with 13 atoms in the primitive cell, and didn't keep that symmetry.", "Learned potentials relaxed some other structures of this formula and put them higher, and DFT didn't calculate them, so one may still be lower.", "The magnetic order is undecided, since the lowest states are too close to rank with confidence. One of them has opposed spins and no net moment, and the values are for another. Spins are opposed in all of the Co2–Co2 pairs at 2.85 Å and in half of the Co1–Co2 pairs at 2.87 Å.", "No state is clearly lower than this one, of those found from 23 collinear starts. The list's distances and energies, per Co, are from rougher runs with fewer k-points, on the structure relaxed from parallel spins. With the full k-points, and relaxed only where that promised a gain, this state lies 4.9 meV per Co below parallel spins. Relaxing this order promised next to no gain, so its structure is the one to which the parallel start relaxed. The order that is lowest in the list has no final run to set against this one, so the pattern of the opposed spins is in doubt. The gap depends on the order: in r²SCAN+U and on the same k-points, another state, with opposed spins and no net moment, has a gap that is 0.11 eV wider. The list leaves out further states, from −4.8 up.", "The electrons with a U may settle in several states, and this is the lowest that a search found in this cell. The orbitals with a U have less symmetry than the starting structure, and the atoms were free to follow. A run that starts from free atoms' orbitals, with high parallel spins, ends instead in a metal with moments of 2.4 μB. That lies 121 meV per atom above the lowest state that a search of the orbitals finds, with both on a starting guess that a learned potential had relaxed and DFT hadn't."]}}